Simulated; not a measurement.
{"formula": "Cs2PbIBrCl2", "space_group": "I4mm", "property": "relaxed structure and formation energy", "method": {"name": "r²SCAN+rVV10", "program": "dft"}, "notes": ["A learned potential took the relaxation's first steps, and DFT finished it. No distortion of lower symmetry was looked for, except any that an order of spins or orbitals brings, so the crystal may be unstable against one.", "The values with spin–orbit coupling rest on a further run, with no atom moved. All the others leave it out. In our tests on four compounds of Pb, formation energies lay 0.12 eV per atom below measured enthalpies on average without the coupling, and 0.03 below with it.", "The hull is built from a list of measured and predicted phases of these elements, in the same method. Most of those were relaxed by a learned potential and then loosely by DFT, which in a few left the potential's cell as it was.", "Without spin–orbit coupling, which lowers free atoms of Tl, Pb, Bi and Po, the cohesive energy is too high.", "A label such as Cs1 counts that element's sites, in the structure's order.", "Our list of phases has no other structure of this formula, so none was compared.", "Without spin–orbit coupling, the gap in r²SCAN+rVV10 of a halide of Tl or Pb is typically about 10% too narrow.", "With spin–orbit coupling a gap in r²SCAN+rVV10 is usually too narrow, so it needn't be nearer the real one than the gap without."], "structure": {"cell": {"a": 5.622, "c": 18.43}, "sites": [["Cs", "2a", 0, 0, 0], ["Cs", "2a", 0, 0, 0.2647], ["Pb", "2a", 0, 0, 0.6234], ["I", "2a", 0, 0, 0.7986], ["Br", "2a", 0, 0, 0.4627], ["Cl", "4b", 0, 0.5, 0.1274]], "relaxed_in": "r²SCAN+rVV10", "before_relaxation": {"source": "a calculated one from the Open Quantum Materials Database", "space_group": "I4mm", "cell": {"a": 5.707, "c": 18.757}, "sites": [["Cs", "2a", 0, 0, 0], ["Cs", "2a", 0, 0, 0.2696], ["Pb", "2a", 0, 0, 0.627], ["I", "2a", 0, 0, 0.7997], ["Br", "2a", 0, 0, 0.4672], ["Cl", "4b", 0, 0.5, 0.1303]]}}, "values": {"formation_energy_eV_per_atom": -1.742, "energy_above_hull_meV_per_atom": 8, "cohesive_energy_eV_per_atom": 3.2, "band_gap_eV": 2.8, "gap_is_direct": true, "least_direct_gap_eV": 2.8, "density_g_per_cm3": 4.28, "volume_Å3_per_atom": 41.61, "magnetic_order": "none", "formation_energy_with_spin_orbit_eV_per_atom": -1.698, "band_gap_with_spin_orbit_eV": 1.92, "least_direct_gap_with_spin_orbit_eV": 1.92, "dimensions_of_bonding": 3, "is_polar": true, "nearest_neighbours_Å": {"Pb–Cl": 2.81, "Pb–Br": 2.96, "Pb–I": 3.23, "Cs–Br": 3.65, "Cs–Cl": 3.66}, "neighbours": {"Cs1": "4 Cl at 3.66 Å, 1 I at 3.71 Å and 4 Br at 4.03 Å", "Cs2": "1 Br at 3.65 Å, 4 Cl at 3.78 Å and 4 I at 4.02 Å", "Pb": "4 Cl at 2.81 Å, 1 Br at 2.96 Å and 1 I at 3.23 Å [PbCl₄BrI octahedron]", "I": "1 Pb at 3.23 Å and 5 Cs (1 at 3.71 and 4 at 4.02 Å)", "Br": "1 Pb at 2.96 Å and 5 Cs (1 at 3.65 and 4 at 4.03 Å)", "Cl": "2 Pb at 2.81 Å (177° apart) and 4 Cs (2 at 3.66 and 2 at 3.78 Å)"}, "lowest_mixture_of_other_formulas": [{"formula": "Cs2PbI2Cl2", "space_group": "I4/mmm", "share_of_atoms": 0.5, "formation_energy_eV_per_atom": -1.683, "structure_is_from": "the Materials Project"}, {"formula": "CsPb2Cl5", "space_group": "I4/mcm", "share_of_atoms": 0.229, "formation_energy_eV_per_atom": -1.71, "structure_is_from": "the Materials Project"}, {"formula": "Cs4PbBr6", "space_group": "R-3c", "share_of_atoms": 0.157, "formation_energy_eV_per_atom": -1.802, "structure_is_from": "the Materials Project"}, {"formula": "CsBr", "space_group": "Pm-3m", "share_of_atoms": 0.114, "formation_energy_eV_per_atom": -2.06, "structure_is_from": "the Materials Project"}], "energy_above_that_mixture_meV_per_atom": 8}, "notes_on_the_results": {"notes": ["Through its 1 I, 1 Br and 4 Cl, Pb shares corners with 4 Pb (Pb–Cl–Pb 177°). That count leaves out Cs.", "The formation energy is relative to bcc Cs, fcc Pb, solid I₂, solid Br₂ and Cl₂ molecules.", "No moments survive from a start with parallel spins.", "The band gap is direct, at the zone-boundary point k = (0.5, 0.5, 0). Here k is in the reciprocal axes of the conventional cell."], "on_the_method": {"known_error": "On compounds with a large volume per atom in our tests, it missed measured formation enthalpies by 0.06 eV per atom and volumes by 1.7% on average. Its competing phases and elements may have used any of our builds. Put on one zero, their energies agreed within 0.13 meV per atom in nine of ten, but about one magnetic run in fifty ended in another state."}}, "run_times": {"relaxation_and_ground_state": ["The learned potential PET-MAD, first guess at the structure, which DFT may not use (7 atoms): 15 s on 4 vCPUs (AMD EPYC).", "r²SCAN+rVV10 single point, 2 runs (7 atoms, 32 k-points): 5 s and 9 s (spin-polarised) on 4 vCPUs (AMD EPYC).", "r²SCAN+rVV10 relaxation (7 atoms, 32 k-points, 8 steps): 45 s on 4 vCPUs (Intel Xeon).", "r²SCAN+rVV10 relaxation (7 atoms, 147 k-points, 5 steps): 10 s on 16 vCPUs (Intel Xeon).", "r²SCAN+rVV10 single point with band energies, 2 runs (7 atoms, 32 k-points): 8 s (bands at 22 k-points) and 11 s (bands at 51 k-points) on 4 vCPUs (AMD EPYC).", "r²SCAN+rVV10+SOC single point with band energies, 2 runs (7 atoms, 32 k-points): 5 s (bands at 8 k-points) and 10 s (with a search for the band edges over many further k-points) on 16 vCPUs (AMD EPYC).", "Together these used 13 vCPU-minutes."]}}